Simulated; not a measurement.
{"formula": "Rb5GdO4", "space_group": "Pmmn", "property": "relaxed structure and formation energy", "method": {"name": "r²SCAN+rVV10", "program": "dft"}, "notes": ["A learned potential took the relaxation's first steps, and DFT finished it. No distortion of lower symmetry was looked for, except any that an order of spins or orbitals brings, so the crystal may be unstable against one.", "The hull is built from a list of measured and predicted phases of these elements, in the same method. Most of those were relaxed by a learned potential and then loosely by DFT, which in a few left the potential's cell as it was.", "A label such as Rb1 counts that element's sites, in the structure's order.", "The formation energy is relative to bcc Rb, ferromagnetic hcp Gd and O₂ molecules.", "Our list of phases has no other structure of this formula, so none was compared.", "The gap in r²SCAN+rVV10 is typically 20 to 30% too narrow, by our tests.", "r²SCAN+rVV10 can choose the wrong magnetic order, or give one to a crystal that really has none."], "caution": "Some of these results are doubtful; see the notes after them.", "structure": {"origin_choice": 2, "cell": {"a": 8.462, "b": 8.958, "c": 6.551}, "sites": [["Rb", "2a", 0.25, 0.25, 0.1667], ["Rb", "8g", 0.0148, 0.5609, 0.2599], ["Gd", "2b", 0.25, 0.75, 0.7848], ["O", "4e", 0.25, 0.5429, 0.9642], ["O", "4f", 0.5302, 0.25, 0.3901]], "relaxed_in": "r²SCAN+rVV10", "before_relaxation": {"source": "a guess, made by putting other elements into another crystal's structure, and relaxing or resizing it with learned potentials", "space_group": "Pmmn", "origin_choice": 2, "cell": {"a": 8.517, "b": 9.058, "c": 6.582}, "sites": [["Rb", "2a", 0.25, 0.25, 0.1634], ["Rb", "8g", 0.0143, 0.5605, 0.2609], ["Gd", "2b", 0.25, 0.75, 0.7895], ["O", "4e", 0.25, 0.5434, 0.9667], ["O", "4f", 0.532, 0.25, 0.3856]]}}, "values": {"formation_energy_eV_per_atom": -1.823, "energy_above_hull_meV_per_atom": 22, "cohesive_energy_eV_per_atom": 3.81, "band_gap_eV": 1.97, "gap_is_direct": false, "least_direct_gap_eV": 1.99, "density_g_per_cm3": 4.34, "volume_Å3_per_atom": 24.83, "magnetic_order": "ferromagnetic", "kind_of_order_is_decided_in_this_method": false, "net_moment_μB_per_formula_unit": 7.0, "dimensions_of_bonding": 3, "is_polar": false, "nearest_neighbours_Å": {"Gd–O": 2.18, "Rb–O": 2.78}, "neighbours": {"Rb1": "4 O (2 at 2.79 and 2 at 2.94 Å) [RbO₄ tetrahedron, angles 104 to 126°]", "Rb2": "4 O at 2.78 to 2.94 Å [RbO₄, with angles of 75 to 130°]", "Gd": "4 O (2 at 2.18 and 2 at 2.20 Å) [GdO₄ tetrahedron, angles 106 to 117°]", "O1": "1 Gd at 2.20 Å and 5 Rb (2 at 2.78, 2 at 2.84 and 1 at 2.94 Å)", "O2": "1 Gd at 2.18 Å and 5 Rb (1 at 2.79, 2 at 2.85 and 2 at 2.94 Å)"}, "shortest_distances_of_other_pairs_Å": {"Rb–Rb": 3.34, "Rb–Gd": 3.59}, "lowest_mixture_of_other_formulas": [{"formula": "Rb2O", "space_group": "Fm-3m", "share_of_atoms": 0.6, "formation_energy_eV_per_atom": -1.123, "structure_is_from": "the Materials Project"}, {"formula": "RbGdO2", "space_group": "R-3m", "share_of_atoms": 0.4, "formation_energy_eV_per_atom": -2.928, "structure_is_from": "the Materials Project"}], "energy_above_that_mixture_meV_per_atom": 22}, "notes_on_the_results": {"notes": ["The lowest orders that were compared lie within 1 meV per magnetic atom of each other, so in this method the crystal would order only below about 10 K, if at all, unless other pairs of spins couple more strongly.", "The relaxed crystal is itself among the listed phases, one built by analogy with a form of Rb₅SmO₄.", "The magnetic order is undecided, since the lowest states are too close to rank with confidence.", "The band gap is indirect, from a point near k = (0, 0, 0.27) to Γ. At their nearest, the two edges' k-points lie 0.26 Å⁻¹ apart. Both edges of the gap belong to the majority spin. The least direct gap within one spin lies at Γ. Here k is in the reciprocal axes of the conventional cell."], "on_the_method": {"known_error": "On compounds with a large volume per atom in our tests, it missed measured formation enthalpies by 0.06 eV per atom and volumes by 1.7% on average. Its competing phases and elements may have used any of our builds. Put on one zero, their energies agreed within 0.13 meV per atom in nine of ten, but about one magnetic run in fifty ended in another state."}}, "run_times": {"relaxation_and_ground_state": ["The learned potential PET-OMat, first guess at the structure, which DFT may not use (20 atoms): 7 s on 4 vCPUs (AMD EPYC).", "r²SCAN+rVV10 single point, 4 runs (20 atoms, 24 k-points, spin-polarised): from 30 s (light settings) to 40 s on 4 vCPUs (Intel Xeon), summing to 2.3 min.", "r²SCAN+rVV10 single point, 7 runs (spin-polarised): from 7 s (40 atoms, 12 k-points, light settings) to 27 s (20 atoms, 72 k-points) on 16 vCPUs, summing to 1.9 min.", "r²SCAN+rVV10 relaxation (20 atoms, 24 k-points, spin-polarised, 5 steps): 29 s on 16 vCPUs (Intel Xeon).", "r²SCAN+rVV10 single point with band energies, 2 runs (20 atoms, 72 k-points, spin-polarised): 10 s (bands at 11 k-points) and 17 s (bands at 58 k-points) on 16 vCPUs (AMD EPYC).", "Together these used 55 vCPU-minutes."]}}